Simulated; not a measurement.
{"reaction": "SbMe2 → SbMe + Me", "what": "Loss of Me from dimethylantimony as a radical, in the gas", "ligands": {"Me": "methyl"}, "about": "Each species is calculated as one uncharged molecule in vacuum, in its lowest form found, whatever its form in a real solid, liquid or vapour. Molecules are chosen to fill series, and some have never been made.", "series": ["Loss of Me from MMe2 as a radical, in the gas", "Loss of X from SbX2 as a radical, in the gas", "Loss of Me from SbMeₙ as a radical, in the gas"], "method": {"program": "The DFT code, in Gaussian basis sets, with all electrons and scalar relativity (X2C).", "structures": "Shapes, conformers and spins were searched with the learned potential OrbMol-v2. The lowest few of each spin were then relaxed in PBE0-D3(BJ), which also gave the harmonic vibrations. That used x2c-TZVPPall on C and H, and the energies' basis on other atoms.", "energies": "Single points on those structures, each with a search for lower electronic states, in x2c-TZVPPall (quadruple zeta from K on) with added diffuse functions, and with no counterpoise correction. Open shells are unrestricted, and so is a singlet where that lowers it. Each species has the spin that is lowest in ωB97M-V, which is the main method. ωB97M(2) is a double hybrid.", "CCSD(T)": "On restricted Hartree–Fock orbitals, in x2c-TZVPPall, plus MP2's change on going to x2c-QZVPPall with added diffuse functions. Hf to Hg instead have cc-pwCVTZ-PP and cc-pwCVQZ-PP, with core potentials. The valence is correlated, with any shells just under it, and the rest is frozen. It isn't extrapolated to a complete basis.", "thermal_terms": "An ideal gas at 1 bar, of rigid rotors with PBE0-D3(BJ)'s unscaled harmonic vibrations. The entropy of modes under about 100 cm⁻¹ is damped by Grimme's formula. Only one conformer counts, so entropies and free energies of floppy molecules are rough. All the methods share these terms, and the spin–orbit shift.", "charges_and_bond_orders": "Intrinsic charges and spin populations come from the DFT code's own form of intrinsic atomic orbitals, and bond orders are Wiberg–Mayer indices in similar orbitals.", "spin_orbit_coupling": "Its shift is that of self-consistent two-component PBE0, in a triple-zeta basis with spin–orbit core potentials on heavy atoms. A light degenerate radical has its first-order lowering instead, and a free F, Cl or Br atom has its hydride's shift plus that lowering (an atom's from the DFT code's built-in PBE atom)."}, "check_against_measurements": "On 36 measured main-group bond enthalpies (nearly all to H, halogens or alkyls, and none of them to Ga or In), ωB97M-V is off by a mean of 10 kJ/mol (3.1%), and passes the marks that were set beforehand. Its changes between like molecules are 18% off, and 40 of the 40 clear ones have the right sign. The other methods' mean errors are PBE0-D3(BJ) 4.7% on 39, r²SCAN-D4 5.4% on 39, ωB97M(2) 3.3%, CCSD(T) 3.3% on 38. Cases that the two ωB97M functionals were probably fitted to don't count for those.", "check_of_the_search": "Of 139 random reactions that were searched again, with 2.5 times the effort and other random starts, 0 of 263 species and 2 of 32 saddles came out over 4 kJ/mol lower. The largest fall in a barrier was 41 kJ/mol (13%). The reaction enthalpies moved by a mean of 0.1 kJ/mol (0.04%). That leaves out 1 whose repeat hadn't ended.", "products_less_reactants": {"enthalpy_at_298_K_kJ_per_mol": {"ωB97M-V": 225.6, "PBE0-D3(BJ)": 222.4, "r²SCAN-D4": 207.4, "ωB97M(2)": 228.0, "CCSD(T)": 219.4}, "agreement": "The 5 values agree on its sign. They span 21 kJ/mol, or 9% of ωB97M-V's.", "its_parts_kJ_per_mol": {"ωB97M-V electronic energy": 242.2, "spin–orbit shift": -3.4, "PBE0-D3(BJ) zero-point energy": -17.2, "heating to 298 K": 4.1}, "PBE0-D3(BJ)_entropy_at_298_K_J_per_mol_K": 137, "ωB97M-V_Gibbs_energy_at_1_bar_kJ_per_mol": {"298 K": 185, "500 K": 156, "700 K": 128}, "D3(BJ)_dispersion's_part_of_PBE0's_value_kJ_per_mol": 6.6}, "the_broken_bond_in_PBE0-D3(BJ)": {"ligand": "Me", "distances_Å": {"Sb–C": 2.16}, "bond_order": 0.97, "relaxed_force_constant_N_per_m": 205, "ligand's_intrinsic_charge_e": -0.23, "ligand's_Bader_charge_e": -0.35, "electronic_energy_to_part_the_unrelaxed_fragments_kJ_per_mol": 269, "their_relaxation_afterwards_kJ_per_mol": {"the rest": 0, "the ligand": -30}}, "ceilings_on_the_rate": {"method": "A rough ceiling, as no path was searched: the equilibrium constant, times the rate at which the two products would rejoin if every collision of hard spheres 5 Å across did so, and at most kT/h. A barrier to rejoining, a change of spin or the need to line up makes the real rate lower, perhaps by powers of ten. It's the forward rate alone, in the high-pressure limit, so a small molecule at a reactor's pressure can be far slower, and a surface far faster. The rates aren't checked against measurements, and an error of 10 kJ/mol changes one 8-fold at 300 °C. The methods share their entropies, whose error can be tenfold too, and isn't in the spread.", "200 °C": {"log10_of_the_rate_per_s": {"ωB97M-V": -7.7, "PBE0-D3(BJ)": -7.3, "r²SCAN-D4": -5.6, "ωB97M(2)": -7.9, "CCSD(T)": -7.0}, "spread_across_methods_in_powers_of_ten": 2.3, "in_ωB97M-V": {"set_by": "the products' parting", "ΔH_kJ_per_mol": 225, "log10_of_the_prefactor_of_exp(−ΔH/RT)_per_s": 17.2}}, "300 °C": {"log10_of_the_rate_per_s": {"ωB97M-V": -3.3, "PBE0-D3(BJ)": -3.0, "r²SCAN-D4": -1.7, "ωB97M(2)": -3.5, "CCSD(T)": -2.8}, "spread_across_methods_in_powers_of_ten": 1.9, "in_ωB97M-V": {"set_by": "the products' parting", "ΔH_kJ_per_mol": 225, "log10_of_the_prefactor_of_exp(−ΔH/RT)_per_s": 17.2}}, "400 °C": {"log10_of_the_rate_per_s": {"ωB97M-V": -0.3, "PBE0-D3(BJ)": 0.0, "r²SCAN-D4": 1.1, "ωB97M(2)": -0.5, "CCSD(T)": 0.2}, "spread_across_methods_in_powers_of_ten": 1.6, "in_ωB97M-V": {"set_by": "the products' parting", "ΔH_kJ_per_mol": 224, "log10_of_the_prefactor_of_exp(−ΔH/RT)_per_s": 17.1}}}, "species": [{"species": "SbMe2", "name": "dimethylantimony", "formula": "C2H6Sb", "spin": "doublet", "⟨S²⟩_in_ωB97M-V": 0.754, "starts_relaxed": {"by the learned potential": 16, "by DFT, until clearly higher": 1}, "in_PBE0-D3(BJ)": {"bonds_to_the_centre": [{"ligand": "Me", "count": 2, "distances_Å": {"Sb–C": 2.16}, "bond_order": 0.97, "relaxed_force_constant_N_per_m": 205, "ligand's_intrinsic_charge_e": -0.23}], "angles_degrees": {"C–Sb–C": [93]}, "centre's_charge_e": {"intrinsic": 0.46, "Bader": 0.7}, "centre's_intrinsic_spin_population": 1.01, "dipole_moment_D": 0.82, "highest_filled_level_eV": -5.53, "orbital_gap_eV": 3.17, "zero_point_energy_kJ_per_mol": 187.7, "entropy_at_298_K_J_per_mol_K": 322, "strongest_harmonic_infrared_bands_[cm⁻¹,km/mol]": [[522, 40], [838, 24], [1455, 16], [3054, 23], [3163, 12]], "atoms_Å": "Sb 0.000 0.000 0.000; C 1.793 -0.312 -1.163; H 2.605 0.291 -0.754; H 2.077 -1.364 -1.120; H 1.621 -0.027 -2.200; C 0.912 -0.697 1.830; H 0.193 -0.646 2.646; H 1.244 -1.728 1.705; H 1.774 -0.073 2.070"}}, {"species": "SbMe", "name": "methylantimony", "formula": "CH3Sb", "spin": "triplet", "⟨S²⟩_in_ωB97M-V": 2.005, "spins_tried": ["singlet", "triplet"], "starts_relaxed": {"by the learned potential": 34, "by DFT, until clearly higher": 6}, "in_PBE0-D3(BJ)": {"bonds_to_the_centre": [{"ligand": "Me", "count": 1, "distances_Å": {"Sb–C": 2.163}, "bond_order": 1.0, "relaxed_force_constant_N_per_m": 200, "ligand's_intrinsic_charge_e": -0.21}], "centre's_charge_e": {"intrinsic": 0.21, "Bader": 0.33}, "centre's_intrinsic_spin_population": 2.01, "dipole_moment_D": 0.8, "highest_filled_level_eV": -5.97, "orbital_gap_eV": 3.52, "zero_point_energy_kJ_per_mol": 92.3, "entropy_at_298_K_J_per_mol_K": 264, "strongest_harmonic_infrared_bands_[cm⁻¹,km/mol]": [[517, 22], [718, 5], [1444, 14], [3056, 7], [3154, 5]], "atoms_Å": "Sb 0.000 0.000 0.000; C 2.012 0.449 -0.655; H 2.018 0.627 -1.730; H 2.669 -0.389 -0.427; H 2.376 1.340 -0.143"}}, {"species": "Me", "name": "methyl radical", "formula": "CH3", "smiles": "[CH3]", "spin": "doublet", "⟨S²⟩_in_ωB97M-V": 0.753}], "run_times": ["search over shapes, conformers and spins, with the learned potential OrbMol-v2, 3 runs (4 to 9 atoms): 14 to 36 s each on 4 vCPUs (AMD EPYC, Intel Xeon).", "PBE0-D3(BJ) relaxations and vibrations, in the DFT code, 3 runs (4 to 9 atoms): 14 to 137 s each on 4 vCPUs (AMD EPYC, Intel Xeon).", "single points in four functionals, with PBE0's charges and bond orders, in the DFT code, 3 runs (4 to 9 atoms): 15 to 71 s each on 4 vCPUs (AMD EPYC).", "PBE0 single points without and with spin–orbit coupling, in the DFT code, 3 runs (4 to 9 atoms): 3 to 28 s each on 4 vCPUs (AMD EPYC).", "CCSD(T) in a triple-zeta basis, and MP2 in a quadruple-zeta one, in the DFT code, 2 runs (5 to 9 atoms): 17 to 71 s each on 8 vCPUs (AMD EPYC, Intel Xeon).", "CCSD(T) in a triple-zeta basis, and MP2 in a quadruple-zeta one, in the DFT code (4 atoms): 4 s on 4 vCPUs (AMD EPYC).", "PBE0-D3(BJ) single points of the two unrelaxed fragments, in the DFT code (5 atoms): 7 s on 4 vCPUs (AMD EPYC)."]}